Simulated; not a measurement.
{"fragment": "SiFI2", "formula": "SiFI2", "face": "TaSi₂(10-12)", "about": "Part of a network of reactions for the thermal atomic layer deposition of TaSi2 on itself. The slab was cut from the crystal at rev-vdW-DF2's lattice (a = 4.800, c = 6.586 Å), and is 7.6 Å thick, with its lowest 52% of atoms held and Si outermost. In rev-vdW-DF2 it had the lowest surface energy of 24 endings of 6 low-index faces that aren't polar, each in its smallest cell, at chemical potentials midway between those of the film's equilibria with its two neighbouring solids. In rev-vdW-DF2's tests of this slab with Cl, CO and an adatom, a finer k-mesh than the energies' moved an energy of adsorption by up to 0.009 eV (0.6%), a wider cell (where the site was the same) by 0.01 eV (0.7%), and more held layers by 0.06 eV (3.8%), where the percentages are of those energies' mean size.", "method": "Plane-wave PAW DFT. rev-vdW-DF2 made the structures and vibrations, from starts that learned potentials proposed, and r²SCAN+rVV10, optB88-vdW and RPBE are single points on those structures. optB88-vdW is close kin to rev-vdW-DF2, so their agreement shows little, and RPBE has no dispersion, so it binds large fragments too weakly. A star marks what is adsorbed. Each fragment is alone in its cell on a clean face, where a film that grows is crowded and rough. Energies are electronic, with no zero-point energy unless they say so. The slab is Ta27Si60, with its lowest 45 atoms held, in a cell of 1.53 nm² by 25 Å, with a dipole correction. Its k-mesh is 2×2 shifted for structures and 3×3 shifted for energies, which are extrapolated from a Gaussian smearing of 0.2 eV. Each energy had a search for lower electronic states. rev-vdW-DF2's also tested for a magnet, and the other methods have spin only where it found one. Free molecules and solids were relaxed in rev-vdW-DF2 too, in cells and meshes of their own, and each method has one cutoff for them and the slab. Atoms count as bonded within 1.22 times the sum of their covalent radii plus 0.1 Å, and hollows of different stacking aren't told apart. Wavenumbers are with the slab held still, so by the reduced mass the stretch of a bond to one of its atoms is too low, by up to about half where that atom is much the lighter.", "search": "The learned potential PET-MAD relaxed 112 starts, which were made by docking it at random sites. It then tried 64 changes to the lowest. Another learned potential relaxed 144 more starts. DFT relaxed 5 of the proposed structures.", "known_errors": ["Against 9 binding energies of H, O and small molecules on Ru, Rh and Ir, derived from measurements, the mean absolute error was 0.33 eV (29% of the mean size) in rev-vdW-DF2, 0.49 (43%) in r²SCAN+rVV10, 0.33 (29%) in optB88-vdW and 0.29 (25%) in RPBE. In rev-vdW-DF2, all of them were too strong. RPBE's error is mostly that of NH₃ and two alkanes, which it binds too weakly or not at all. In rev-vdW-DF2, 7 differences between them of over 0.2 eV (0.61 on average) were 25% off, and 100% had the right sign. So rev-vdW-DF2 missed our pass mark (0.2 eV and 25%, with differences under 50% off and 85% right in sign). Trends between faces are barely tested. No measured case had a halogen, a precursor or a large ligand, or was on Mo or a compound.", "A random 75 early fragments were searched again, about three times as hard and from another seed. In rev-vdW-DF2 that found a state over 0.1 eV lower (3% of a mean formation energy) in 6 of them, by at most 0.8 eV. The larger ones among them had had about 50 to 65 starts on PET-MAD, where later ones have 112."], "first_starts_that_became_something_else_on_PET-MAD": {"SiFI* + I*": 41, "SiI* + F* + I*": 2, "SiF* + 2 I*": 2}, "formation_energy_eV": {"reaction": "HF(g) + SiH4(g) + 2 HI(g) → SiFI2* + 3.5 H2(g)", "rev-vdW-DF2": -3.84, "r²SCAN+rVV10": -3.9, "optB88-vdW": -3.89, "RPBE": -2.56, "range": "1.34 eV, 38% of their mean size (0.06 eV without RPBE)", "signs": "agree"}, "in_rev-vdW-DF2": {"bonded": "Si to 1 Ta; I to 1 Si and 1 Ta", "bonds_to_the_slab_Å": {"Si2–Ta(s)": [2.56], "I3–Si(s)": [3.1], "I3–Ta(s)": [3.11]}, "own_bonds_Å": {"F1–Si2": 1.62, "Si2–I3": 2.69, "Si2–I4": 2.54}, "bader_charge_e": -0.43, "bader_charges_e": {"F1": -0.87, "Si2": 1.24, "I3": -0.37, "I4": -0.44}, "work_function_eV": {"clean": 4.94, "with_it": 5.05}, "d_band_centre_of_the_bonded_atoms_when_clean_eV": 0.62, "largest_move_of_a_slab_atom_Å": 0.15, "wavenumbers_cm-1": "20 28 41 57 73 80 133 167 190 247 349 798", "poses_and_their_eV_above_it_on_the_structures_mesh": [["Si to 1 Ta; I to 1 Si and 1 Ta", 0.0], ["Si to 1 Ta; I to 1 Si and 1 Ta", 0.02], ["Si to 1 Ta; I to 1 Si", 0.11]], "structure_Å": "F1 0.00 0.00 2.83; Si2 -1.12 -0.47 1.76; I3 -2.76 1.66 1.91; I4 -2.32 -2.22 3.16; Ta(s) -0.80 -0.77 -0.76; Ta(s) -2.21 2.14 -1.12; Si(s) -4.72 1.02 -0.42"}, "doubts": ["Some of these results are doubtful; see the notes after them."], "notes_on_the_results": {"doubts": ["In DFT 1 of its 5 starts didn't stay whole, and the lowest of those became SiFI* + I*, so this minimum may be a high and short-lived one, whose energy is no guide to how strongly the face binds it."]}, "run_times": ["a search for a fragment's poses with the learned potential PET-MAD (91 atoms): 434 s on 16 vCPUs (AMD EPYC).", "relaxations with a learned potential, and not DFT (91 atoms): 20 s on one shared H100.", "rev-vdW-DF2 relaxation of a slab, 6 runs (87 to 91 atoms): 36 to 288 s each on 16 vCPUs (AMD EPYC, Intel Xeon).", "rev-vdW-DF2 single point on a slab, with a search for lower electronic states, 3 runs (87 to 91 atoms): 24 to 755 s each on 16 vCPUs (AMD EPYC, Intel Xeon).", "r²SCAN+rVV10 single point on a slab, with a search for lower electronic states, 2 runs (87 to 91 atoms): 135 to 214 s each on 16 vCPUs (AMD EPYC).", "optB88-vdW single point on a slab, with a search for lower electronic states, 2 runs (87 to 91 atoms): 43 to 71 s each on 16 vCPUs (AMD EPYC).", "RPBE single point on a slab, with a search for lower electronic states, 2 runs (87 to 91 atoms): 48 to 246 s each on 16 vCPUs (AMD EPYC, Intel Xeon).", "rev-vdW-DF2 force constants of an adsorbate by finite differences in the DFT code (91 atoms): 575 s on 16 vCPUs (Intel Xeon)."]}